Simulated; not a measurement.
{"formula": "K2AgAs", "space_group": "Cmcm", "property": "Bader charges", "method": {"name": "r²SCAN+rVV10, with Bader's analysis of the density", "program": "our DFT code", "known_error": "In our tests on over 100 crystals, our DFT code's and VASP's mean charges of an element differed by 0.01 e in the median, and by about 0.3 e at most, in perchlorates, where our DFT code's match a calculation with all the electrons."}, "notes": ["A Bader charge is not an oxidation state: in a salt it's usually smaller, and in an alloy it also counts how the atoms share the space.", "Our own script averages the atoms' charges, and gives any maximum of the density on a bond between two like atoms of a non-metal or metalloid to those atoms.", "The remaining notes are on the crystal's structure and ground state.", "The gap in r²SCAN+rVV10 is typically 20 to 30% too narrow, by our tests."], "values": {"mean_charges_e": {"K": 0.74, "Ag": -0.26, "As": -1.23}, "mean_basin_volumes_Å3": {"K": 22.7, "Ag": 30.3, "As": 40.1}}, "structure": {"cell": {"a": 9.894, "b": 7.873, "c": 5.949}, "sites": [["K", "8g", 0.1713, 0.3577, 0.25], ["Ag", "4a", 0, 0, 0], ["As", "4c", 0, 0.7391, 0.25]], "relaxed_in": "r²SCAN+rVV10", "starting_structure": "a measured one from the Crystallography Open Database"}, "ground_state": {"method": "r²SCAN+rVV10", "program": "our DFT code", "energy_above_hull_meV_per_atom": 0, "magnetic_order": "none"}, "notes_on_the_results": {"notes": ["The remaining notes are on the crystal's structure and ground state.", "The crystal's relaxation began in space group C222_1 with 8 atoms in the primitive cell, and ended within 0.03 Å of the higher symmetry of space group Cmcm."]}, "run_times": {"this_property": ["Our DFT code, r²SCAN+rVV10 single point with Bader charges (8 atoms, 180 k-points): 23 s on 4 vCPUs (AMD EPYC)."]}}